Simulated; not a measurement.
{"formula": "Ni3TeO6", "space_group": "R3", "property": "sound speeds, the Debye temperature, and rough estimates of the thermal conductivity", "method": {"name": "Christoffel's equation for sound, starting from the crystal as relaxed in RPBE", "program": "dft", "run_in": "RPBE", "by_quantity": ["Debye temperature, longitudinal speed of sound, transverse speed of sound: RPBE, from the elastic constants"], "in_general": "The elastic constants, from strained cells in the ground state's own method, give the speeds and the Debye temperature. Cahill's model gives the conductivity of a glass, and Slack's formula a rough one for the crystal, with no scattering calculated and the anharmonicity guessed from Poisson's ratio. In our test on 51 measured crystals, with r²SCAN's elastic constants, Slack's was typically off by a factor of 2.6, either way. The ground state's own program gives the stresses. Our own scripts fit the elastic constants to them, and apply the published formulas."}, "structure": {"cell": {"a": 5.198, "c": 14.14}, "sites": [["Ni", "3a", 0, 0, 0], ["Ni", "3a", 0, 0, 0.202], ["Ni", "3a", 0, 0, 0.4942], ["Te", "3a", 0, 0, 0.6927], ["O", "9b", 0.0283, 0.681, 0.7608], ["O", "9b", 0.0343, 0.3693, 0.2658]], "relaxed_in": "RPBE", "starting_structure": "a measured one from the Crystallography Open Database"}, "values": {"longitudinal_sound_speed_of_a_polycrystal_in_km/s": 6.18, "shear_sound_speed_of_a_polycrystal_in_km/s": 3.28, "Debye_mean_of_the_sound_speeds_in_km/s": 3.67, "highest_sound_speed_in_any_direction_in_km/s": 6.43, "lowest_sound_speed_in_any_direction_in_km/s": 3.07, "acoustic_impedance_of_a_polycrystal_in_MRayl": 37.2, "Debye_temperature_from_the_elastic_constants_in_K": 490, "least_lattice_thermal_conductivity_at_300_K_by_Cahill's_model_in_W/(m_K)": 1.2, "lattice_thermal_conductivity_at_300_K_by_Slack's_formula_in_W/(m_K)": 7.2}, "notes_on_the_results": {"notes": ["Sound, from the elastic constants by the DFT code's RPBE: in a polycrystal 6.18 km/s lengthwise and 3.28 in shear, from a bulk modulus of 144 GPa, a shear modulus of 64.9 GPa and a density of 6.02 g/cm³. Its acoustic impedance is 37.2 MRayl.", "The three waves' speeds in km/s are 6.39, 3.44 and 3.10 along a; 5.99, 3.16 and 3.16 along c. Over all directions they range from 3.07 to 6.43.", "Debye temperature: 490 K, from a mean speed of 3.67 km/s, which is over the single crystal's directions and weights the slowest waves most.", "Cahill's model gives 1.20 W/(m K) at 300 K for the conductivity that its lattice would have as a glass, which is roughly the least that it could have.", "Slack's formula gives 7.2 W/(m K) at 300 K, for 10 atoms in the primitive cell and a Grüneisen parameter of 1.80, which is only guessed from Poisson's ratio, 0.30. No scattering of phonons was calculated."]}, "run_times": {"this_calculation": ["RPBE relaxation in a fixed cell for the elastic constants, 5 runs (10 atoms, 13×13×13 k-mesh, spin-polarised): from 69 s (1 step) to 11 min (6 steps) on 16 vCPUs (AMD EPYC), summing to 34 min."]}}